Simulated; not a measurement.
{"formula": "C10H13Cl3CoN4", "space_group": "Cc", "property": "band gap", "method": {"name": "HSE06, without phonons or spin–orbit coupling", "program": "dft", "known_error": "In our tests on 44 magnetic insulators of 3d metals, HSE06 missed the measured gap, mostly an edge of absorption, by 0.7 eV on average, and was usually too wide."}, "notes": ["The least direct gap is taken within one spin.", "HSE06's band edges were sought on its k-mesh, at points where the ground state's bands lie at or near their edges, and where its own levels pointed to a narrower gap. So a place that symmetry doesn't fix is usually taken from those bands, and is only rough.", "Excitations within a partly filled d shell can absorb light far below this gap.", "Coordinates of k are in the reciprocal axes of the conventional cell.", "The remaining notes are on the crystal's structure and ground state.", "r²SCAN+rVV10 can choose the wrong magnetic order, or give one to a crystal that really has none."], "caution": "The crystal's structure or ground state is in some doubt; see the notes after the results.", "structure": {"cell": {"a": 12.592, "b": 7.997, "c": 13.89, "beta": 106.19}, "sites": [["Co", "4a", 0.0011, 0.1576, 0.0028], ["C", "4a", 0.0092, 0.4477, 0.1256], ["C", "4a", 0.0282, 0.4485, 0.7074], ["C", "4a", 0.0511, 0.2092, 0.2252], ["C", "4a", 0.0615, 0.4794, 0.3029], ["C", "4a", 0.0729, 0.309, 0.3122], ["C", "4a", 0.244, 0.2217, 0.5937], ["C", "4a", 0.2515, 0.3918, 0.5855], ["C", "4a", 0.2699, 0.1444, 0.6882], ["C", "4a", 0.2855, 0.4902, 0.6728], ["C", "4a", 0.3037, 0.2419, 0.7717], ["N", "4a", 0.021, 0.2795, 0.1328], ["N", "4a", 0.0582, 0.0415, 0.2325], ["N", "4a", 0.2955, 0.3445, 0.1713], ["N", "4a", 0.3106, 0.4101, 0.7626], ["H", "4a", 0.0169, 0.3151, 0.6965], ["H", "4a", 0.0403, 0.03, 0.6699], ["H", "4a", 0.0771, 0.442, 0.8688], ["H", "4a", 0.0906, 0.0131, 0.8001], ["H", "4a", 0.0954, 0.2479, 0.3846], ["H", "4a", 0.22, 0.145, 0.5269], ["H", "4a", 0.2341, 0.4542, 0.5137], ["H", "4a", 0.265, 0.0106, 0.696], ["H", "4a", 0.2751, 0.2846, 0.1044], ["H", "4a", 0.3214, 0.2791, 0.2365], ["H", "4a", 0.3267, 0.1949, 0.8477], ["H", "4a", 0.3373, 0.4783, 0.8268], ["H", "4a", 0.4828, 0.0028, 0.5499], ["Cl", "4a", 0.1601, 0.1629, 0.958], ["Cl", "4a", 0.3637, 0.2018, 0.3933], ["Cl", "4a", 0.4541, 0.3862, 0.0037]], "relaxed_in": "r²SCAN+rVV10", "starting_structure": "a measured one from the Crystallography Open Database"}, "values": {"band_gap_eV": 3.73, "gap_type": "indirect", "valence_top_at": "zone-boundary point k = (0.5, 0.5, −0.5)", "conduction_bottom_at": "zone-boundary point k = (1, 0, 0)", "least_direct_gap_eV": 3.79, "least_direct_gap_at": "near k = (0, 0.67, 0)"}, "ground_state": {"method": "r²SCAN+rVV10", "program": "dft", "energy_above_hull_meV_per_atom": 168, "band_gap_eV": 2.07, "magnetic_order": "ferromagnetic", "kind_of_order_is_decided_in_this_method": false}, "notes_on_the_results": {"notes": ["Both edges belong to the minority spin.", "The remaining notes are on the crystal's structure and ground state.", "Its volume ends 7% smaller than in the measured structure from which it began. The calculation leaves out thermal and zero-point expansion.", "The magnetic order is undecided, since the lowest states are too close to rank with confidence. The spins lie 7.4 Å or more apart and hardly couple, so they would be paramagnetic at all but the lowest temperatures.", "The gap depends on the order: in r²SCAN+rVV10 and on the same k-points, another state, with opposed spins and no net moment, has a gap that is 0.07 eV wider."]}, "run_times": {"this_property": ["HSE06 single point with band energies (62 atoms, 15 k-points, bands at 6 k-points, spin-polarised): 1.9 min on 32 vCPUs (Intel Xeon)."]}}